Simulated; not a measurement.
{"material": "Ge₀.₉₆₈₇₅Sn₀.₀₃₁₂₅/AlAs₀.₈₁₂₅Sb₀.₁₈₇₅ on GaAs(110)", "family": "junctions between semiconductors of different families", "design": {"substrate": "GaAs", "face": "110", "first": "Ge0.96875Sn0.03125", "second": "AlAs0.8125Sb0.1875"}, "junction": "Ge₀.₉₆₈₇₅Sn₀.₀₃₁₂₅/AlAs₀.₈₁₂₅Sb₀.₁₈₇₅ on GaAs(110)", "substrate": "GaAs", "face": "110", "method": "VASP. Each layer is strained to the substrate's lattice and relaxed in r²SCAN+rVV10. Its band edges are HSE06's, plus the shift that spin–orbit coupling gives the valence edge in r²SCAN. A superlattice of the two, relaxed in r²SCAN, lines them up. An alloy's conduction edge is the centre of its lowest unfolded valley. Its valence edge comes from the centre of its cell's three top levels, split again by the standard three-band formula, with its parents' calculated splitting under this strain and the cell's own strength of spin–orbit coupling.", "check_against_measurements": {"summary": "Against 14 measured junctions between families, the barrier for holes missed by 0.38 eV on average and by up to 0.75. Ten have germanium or its tin alloy as one side, six of them from one laboratory, and all ten steps came out too large in size. Only two join a III–V to a II–VI, and both came out about 0.2 eV too small. The other two, with silicon and copper chloride, came out 0.6 eV too small, and silicon-rich layers were left out of these rules after that was seen. Ten were measured on (001), where the offset depends on the interface's make-up, and all were calculated on (110). Barriers for electrons missed by 0.34 on average, their changes were no better than predicting none, and the gaps weren't scored.", "properties": {"barrier for holes": {"bar": "missed, with values 0.38 eV off on average against a bar of 0.34, though its error in a change is 0.17 where predicting no change has 0.49", "least_change_taken_as_resolved": "0.65 eV"}}, "failed": {"barrier for electrons": "an error in a change of 0.34 eV, against a bar of 0.17 and 0.33 for predicting no change"}}, "limits": "The atoms are at rest and the interfaces abrupt. Each layer is taken as coherent and uniform, whether or not it could be grown so. This method's gaps are mostly too small, by up to about 0.3 eV in cubic III–V compounds, 0.5 in cubic II–VI ones and 0.9 in ZnO, so it can close a narrow gap that is really open. Real interfaces between families mix and dope each other, which is left out. Against the centre of the top levels in cells of 256 atoms, in r²SCAN without spin–orbit coupling, an alloy's valence edge was mostly within 0.04 eV, but up to 0.12 too low in alloys of very unlike anions, whose highest, partly localised level lay up to 0.18 above it. The small cell also mixes the valleys, so the conduction edge can lie 0.3 eV above the cell's lowest level, and is then uncertain by about 0.1.", "definition": "A barrier is the step in energy that a carrier meets in passing from the first layer into the second, as the mean of the superlattice's two interfaces. For electrons it is the second layer's conduction edge less the first's, and for holes the first layer's valence edge less the second's.", "barriers_eV": {"HSE06": {"electrons": -0.076, "holes": 0.898}, "HSE06 with spin–orbit coupling": {"electrons": -0.076, "holes": 0.9}}, "alignment_as_calculated": "of type II, with electrons in the second layer and holes in the first, whose edges lie 0.50 eV apart (within the method's error of touching), though its smaller barrier is near enough to zero for the method's error to change the type", "first_layer": {"material": "Ge0.96875Sn0.03125", "cell": "one special quasirandom structure of 32 atoms", "unstrained_a_by_Vegards_law_A": 5.678, "mean_strain_in_plane_percent": -0.48, "strain_along_growth_axis_percent": 0.33, "mean_tensile_stress_in_plane_GPa": -0.9, "mean_bond_lengths_A": {"Ge–Ge": 2.446, "Ge–Sn": 2.568}, "band_gap_eV": {"HSE06": 0.676, "HSE06 with spin–orbit coupling": 0.579}, "HSE06_valleys_above_conduction_edge_eV": {"L": [0.09, 0.09, 0.0, 0.0], "Γ": [0.05], "Δ": [0.32, 0.32, 0.27], "X": [0.48, 0.48, 0.4]}, "splitting_of_top_two_valence_bands_from_its_parents_under_this_strain_eV": 0.04, "small_cells_own_highest_level_above_the_valence_edge_eV": 0.0, "structure_before_relaxing": {"cell_A": [[7.992, 0.0, 0.0], [0.0, 11.302, 0.0], [0.0, 0.0, 8.053]], "symbols": ["Ge", "Ge", "Ge", "Ge", "Ge", "Ge", "Ge", "Ge", "Ge", "Ge", "Ge", "Ge", "Ge", "Ge", "Ge", "Ge", "Ge", "Ge", "Ge", "Ge", "Ge", "Ge", "Ge", "Ge", "Ge", "Ge", "Ge", "Ge", "Ge", "Sn", "Ge", "Ge"], "positions_A": [[0.0, 0.0, 1.007], [0.0, 1.413, 3.02], [1.998, 2.826, 3.02], [1.998, 4.238, 1.007], [0.0, 0.0, 5.033], [0.0, 1.413, 7.046], [1.998, 2.826, 7.046], [1.998, 4.238, 5.033], [0.0, 5.651, 1.007], [0.0, 7.064, 3.02], [1.998, 8.476, 3.02], [1.998, 9.889, 1.007], [0.0, 5.651, 5.033], [0.0, 7.064, 7.046], [1.998, 8.476, 7.046], [1.998, 9.889, 5.033], [3.996, 0.0, 1.007], [3.996, 1.413, 3.02], [5.994, 2.826, 3.02], [5.994, 4.238, 1.007], [3.996, 0.0, 5.033], [3.996, 1.413, 7.046], [5.994, 2.826, 7.046], [5.994, 4.238, 5.033], [3.996, 5.651, 1.007], [3.996, 7.064, 3.02], [5.994, 8.476, 3.02], [5.994, 9.889, 1.007], [3.996, 5.651, 5.033], [3.996, 7.064, 7.046], [5.994, 8.476, 7.046], [5.994, 9.889, 5.033]]}, "structure_after_relaxing": {"cell_A": [[7.992, 0.0, 0.0], [0.0, 11.302, 0.0], [0.0, 0.0, 8.057]], "symbols": ["Ge", "Ge", "Ge", "Ge", "Ge", "Ge", "Ge", "Ge", "Ge", "Ge", "Ge", "Ge", "Ge", "Ge", "Ge", "Ge", "Ge", "Ge", "Ge", "Ge", "Ge", "Ge", "Ge", "Ge", "Ge", "Ge", "Ge", "Ge", "Ge", "Sn", "Ge", "Ge"], "positions_A": [[-0.0, 0.027, 1.023], [0.0, 1.409, 3.021], [1.981, 2.805, 3.021], [1.982, 4.212, 1.023], [0.0, 0.026, 5.019], [0.0, 1.411, 7.049], [1.998, 2.828, 7.049], [1.982, 4.212, 5.019], [0.0, 5.657, 1.008], [-0.0, 7.061, 3.021], [1.997, 8.477, 3.021], [1.982, 9.91, 1.022], [-0.0, 5.657, 5.035], [-0.0, 7.07, 7.049], [1.914, 8.557, 7.049], [1.982, 9.91, 5.02], [3.996, 0.004, 1.007], [3.996, 1.409, 3.021], [6.011, 2.805, 3.021], [6.01, 4.212, 1.023], [3.996, 0.004, 5.035], [3.996, 1.41, 7.049], [5.994, 2.828, 7.049], [6.01, 4.212, 5.019], [3.996, 5.577, 1.093], [3.996, 7.053, 3.021], [5.995, 8.477, 3.021], [6.01, 9.91, 1.022], [3.996, 5.577, 4.949], [3.996, 7.058, 7.049], [6.078, 8.557, 7.049], [6.01, 9.91, 5.02]]}}, "second_layer": {"material": "AlAs0.8125Sb0.1875", "cell": "one special quasirandom structure of 32 atoms", "unstrained_a_by_Vegards_law_A": 5.759, "mean_strain_in_plane_percent": -1.88, "strain_along_growth_axis_percent": 1.27, "mean_tensile_stress_in_plane_GPa": -2.9, "mean_bond_lengths_A": {"Al–As": 2.447, "Al–Sb": 2.595}, "band_gap_eV": {"HSE06": 1.498, "HSE06 with spin–orbit coupling": 1.402}, "HSE06_valleys_above_conduction_edge_eV": {"X": [0.21, 0.21, 0.0], "Δ": [0.33, 0.33, 0.16], "L": [1.12, 1.12, 0.8, 0.8], "Γ": [1.01]}, "splitting_of_top_two_valence_bands_from_its_parents_under_this_strain_eV": 0.136, "small_cells_own_highest_level_above_the_valence_edge_eV": 0.148, "structure_before_relaxing": {"cell_A": [[7.992, 0.0, 0.0], [0.0, 11.302, 0.0], [0.0, 0.0, 8.237]], "symbols": ["Al", "As", "Al", "As", "Al", "As", "Al", "As", "Al", "As", "Al", "As", "Al", "As", "Al", "Sb", "Al", "As", "Al", "As", "Al", "As", "Al", "Sb", "Al", "As", "Al", "As", "Al", "As", "Al", "Sb"], "positions_A": [[0.0, 0.0, 1.03], [0.0, 1.413, 3.089], [1.998, 2.826, 3.089], [1.998, 4.238, 1.03], [0.0, 0.0, 5.148], [0.0, 1.413, 7.208], [1.998, 2.826, 7.208], [1.998, 4.238, 5.148], [0.0, 5.651, 1.03], [0.0, 7.064, 3.089], [1.998, 8.476, 3.089], [1.998, 9.889, 1.03], [0.0, 5.651, 5.148], [0.0, 7.064, 7.208], [1.998, 8.476, 7.208], [1.998, 9.889, 5.148], [3.996, 0.0, 1.03], [3.996, 1.413, 3.089], [5.994, 2.826, 3.089], [5.994, 4.238, 1.03], [3.996, 0.0, 5.148], [3.996, 1.413, 7.208], [5.994, 2.826, 7.208], [5.994, 4.238, 5.148], [3.996, 5.651, 1.03], [3.996, 7.064, 3.089], [5.994, 8.476, 3.089], [5.994, 9.889, 1.03], [3.996, 5.651, 5.148], [3.996, 7.064, 7.208], [5.994, 8.476, 7.208], [5.994, 9.889, 5.148]]}, "structure_after_relaxing": {"cell_A": [[7.992, 0.0, 0.0], [0.0, 11.302, 0.0], [0.0, 0.0, 8.248]], "symbols": ["Al", "As", "Al", "As", "Al", "As", "Al", "As", "Al", "As", "Al", "As", "Al", "As", "Al", "Sb", "Al", "As", "Al", "As", "Al", "As", "Al", "Sb", "Al", "As", "Al", "As", "Al", "As", "Al", "Sb"], "positions_A": [[0.014, -0.014, 1.031], [0.021, 1.428, 3.034], [1.998, 2.868, 3.07], [1.998, 4.223, 1.031], [-0.001, 0.192, 5.155], [0.021, 1.428, 7.276], [1.998, 2.868, 7.239], [1.998, 4.22, 5.155], [0.007, 5.615, 1.031], [0.015, 7.019, 3.043], [1.998, 8.43, 2.975], [1.998, 9.882, 1.031], [0.096, 5.74, 5.155], [0.015, 7.019, 7.267], [1.998, 8.43, 7.335], [1.998, 9.867, 5.155], [3.981, -0.014, 1.031], [3.975, 1.428, 3.034], [5.994, 2.785, 2.976], [5.994, 4.235, 1.031], [3.997, 0.192, 5.155], [3.975, 1.428, 7.276], [5.994, 2.785, 7.334], [5.994, 4.218, 5.155], [3.988, 5.615, 1.031], [3.981, 7.019, 3.043], [5.994, 8.409, 2.99], [5.994, 9.88, 1.031], [3.9, 5.74, 5.155], [3.981, 7.019, 7.267], [5.994, 8.409, 7.32], [5.994, 9.867, 5.155]]}}, "superlattice_before_relaxing": {"cell_A": [[7.992, 0.0, 0.0], [0.0, 11.302, 0.0], [0.0, 0.0, 32.609]], "symbols": ["Ge", "Ge", "Ge", "Ge", "Ge", "Ge", "Ge", "Ge", "Ge", "Ge", "Ge", "Ge", "Ge", "Ge", "Ge", "Ge", "Ge", "Ge", "Ge", "Ge", "Ge", "Ge", "Ge", "Ge", "Ge", "Ge", "Ge", "Ge", "Ge", "Sn", "Ge", "Ge", "Ge", "Ge", "Ge", "Ge", "Ge", "Ge", "Ge", "Ge", "Ge", "Ge", "Ge", "Ge", "Ge", "Ge", "Ge", "Ge", "Ge", "Ge", "Ge", "Ge", "Ge", "Ge", "Ge", "Ge", "Ge", "Ge", "Ge", "Ge", "Ge", "Sn", "Ge", "Ge", "Al", "As", "Al", "As", "Al", "As", "Al", "As", "Al", "As", "Al", "As", "Al", "As", "Al", "Sb", "Al", "As", "Al", "As", "Al", "As", "Al", "Sb", "Al", "As", "Al", "As", "Al", "As", "Al", "Sb", "Al", "As", "Al", "As", "Al", "As", "Al", "As", "Al", "As", "Al", "As", "Al", "As", "Al", "Sb", "Al", "As", "Al", "As", "Al", "As", "Al", "Sb", "Al", "As", "Al", "As", "Al", "As", "Al", "Sb"], "positions_A": [[-0.0, 0.027, 1.023], [-0.0, 1.409, 3.021], [1.981, 2.805, 3.021], [1.982, 4.212, 1.023], [-0.0, 0.026, 5.019], [-0.0, 1.411, 7.049], [1.998, 2.828, 7.049], [1.982, 4.212, 5.019], [-0.0, 5.657, 1.008], [-0.0, 7.061, 3.021], [1.997, 8.477, 3.021], [1.982, 9.91, 1.022], [-0.0, 5.657, 5.035], [-0.0, 7.07, 7.049], [1.914, 8.557, 7.049], [1.982, 9.91, 5.02], [3.996, 0.004, 1.007], [3.996, 1.409, 3.021], [6.011, 2.805, 3.021], [6.01, 4.212, 1.023], [3.996, 0.004, 5.035], [3.996, 1.41, 7.049], [5.994, 2.828, 7.049], [6.01, 4.212, 5.019], [3.996, 5.577, 1.093], [3.996, 7.053, 3.021], [5.995, 8.477, 3.021], [6.01, 9.91, 1.022], [3.996, 5.577, 4.949], [3.996, 7.058, 7.049], [6.078, 8.557, 7.049], [6.01, 9.91, 5.02], [-0.0, 0.027, 9.08], [-0.0, 1.409, 11.078], [1.981, 2.805, 11.078], [1.982, 4.212, 9.08], [-0.0, 0.026, 13.076], [-0.0, 1.411, 15.106], [1.998, 2.828, 15.106], [1.982, 4.212, 13.076], [-0.0, 5.657, 9.064], [-0.0, 7.061, 11.078], [1.997, 8.477, 11.078], [1.982, 9.91, 9.079], [-0.0, 5.657, 13.091], [-0.0, 7.07, 15.106], [1.914, 8.557, 15.106], [1.982, 9.91, 13.077], [3.996, 0.004, 9.064], [3.996, 1.409, 11.078], [6.011, 2.805, 11.078], [6.01, 4.212, 9.08], [3.996, 0.004, 13.092], [3.996, 1.41, 15.106], [5.994, 2.828, 15.106], [6.01, 4.212, 13.076], [3.996, 5.577, 9.15], [3.996, 7.053, 11.078], [5.995, 8.477, 11.078], [6.01, 9.91, 9.079], [3.996, 5.577, 13.006], [3.996, 7.058, 15.106], [6.078, 8.557, 15.106], [6.01, 9.91, 13.077], [0.014, 11.288, 17.144], [0.021, 1.428, 19.147], [1.998, 2.868, 19.183], [1.998, 4.223, 17.144], [7.991, 0.192, 21.268], [0.021, 1.428, 23.389], [1.998, 2.868, 23.352], [1.998, 4.22, 21.268], [0.007, 5.615, 17.144], [0.015, 7.019, 19.156], [1.998, 8.43, 19.088], [1.998, 9.882, 17.144], [0.096, 5.74, 21.268], [0.015, 7.019, 23.38], [1.998, 8.43, 23.448], [1.998, 9.867, 21.268], [3.981, 11.288, 17.144], [3.975, 1.428, 19.147], [5.994, 2.785, 19.089], [5.994, 4.235, 17.144], [3.997, 0.192, 21.268], [3.975, 1.428, 23.389], [5.994, 2.785, 23.447], [5.994, 4.218, 21.268], [3.988, 5.615, 17.144], [3.981, 7.019, 19.156], [5.994, 8.409, 19.103], [5.994, 9.88, 17.144], [3.9, 5.74, 21.268], [3.981, 7.019, 23.38], [5.994, 8.409, 23.433], [5.994, 9.867, 21.268], [0.014, 11.288, 25.392], [0.021, 1.428, 27.395], [1.998, 2.868, 27.431], [1.998, 4.223, 25.392], [7.991, 0.192, 29.516], [0.021, 1.428, 31.637], [1.998, 2.868, 31.6], [1.998, 4.22, 29.516], [0.007, 5.615, 25.392], [0.015, 7.019, 27.404], [1.998, 8.43, 27.336], [1.998, 9.882, 25.392], [0.096, 5.74, 29.516], [0.015, 7.019, 31.628], [1.998, 8.43, 31.696], [1.998, 9.867, 29.516], [3.981, 11.288, 25.392], [3.975, 1.428, 27.395], [5.994, 2.785, 27.337], [5.994, 4.235, 25.392], [3.997, 0.192, 29.516], [3.975, 1.428, 31.637], [5.994, 2.785, 31.695], [5.994, 4.218, 29.516], [3.988, 5.615, 25.392], [3.981, 7.019, 27.404], [5.994, 8.409, 27.351], [5.994, 9.88, 25.392], [3.9, 5.74, 29.516], [3.981, 7.019, 31.628], [5.994, 8.409, 31.681], [5.994, 9.867, 29.516]]}, "superlattice_after_relaxing": {"cell_A": [[7.992, 0.0, 0.0], [0.0, 11.302, 0.0], [0.0, 0.0, 32.609]], "symbols": ["Ge", "Ge", "Ge", "Ge", "Ge", "Ge", "Ge", "Ge", "Ge", "Ge", "Ge", "Ge", "Ge", "Ge", "Ge", "Ge", "Ge", "Ge", "Ge", "Ge", "Ge", "Ge", "Ge", "Ge", "Ge", "Ge", "Ge", "Ge", "Ge", "Sn", "Ge", "Ge", "Ge", "Ge", "Ge", "Ge", "Ge", "Ge", "Ge", "Ge", "Ge", "Ge", "Ge", "Ge", "Ge", "Ge", "Ge", "Ge", "Ge", "Ge", "Ge", "Ge", "Ge", "Ge", "Ge", "Ge", "Ge", "Ge", "Ge", "Ge", "Ge", "Sn", "Ge", "Ge", "Al", "As", "Al", "As", "Al", "As", "Al", "As", "Al", "As", "Al", "As", "Al", "As", "Al", "Sb", "Al", "As", "Al", "As", "Al", "As", "Al", "Sb", "Al", "As", "Al", "As", "Al", "As", "Al", "Sb", "Al", "As", "Al", "As", "Al", "As", "Al", "As", "Al", "As", "Al", "As", "Al", "As", "Al", "Sb", "Al", "As", "Al", "As", "Al", "As", "Al", "Sb", "Al", "As", "Al", "As", "Al", "As", "Al", "Sb"], "positions_A": [[0.007, -0.002, 1.036], [-0.002, 1.493, 2.979], [1.987, 2.896, 3.006], [1.999, 4.266, 0.983], [0.001, 0.121, 5.003], [0.001, 1.499, 7.041], [1.999, 2.915, 7.056], [1.98, 4.288, 5.015], [0.003, 5.661, 1.076], [-0.002, 7.165, 3.023], [1.997, 8.576, 3.069], [2.001, 9.902, 1.025], [-0.001, 5.738, 5.026], [0.001, 7.15, 7.045], [1.914, 8.637, 7.066], [1.98, 10.0, 5.053], [3.989, 0.012, 1.056], [3.998, 1.499, 3.017], [6.005, 2.903, 3.04], [5.994, 4.267, 1.027], [3.995, 0.09, 5.035], [3.995, 1.495, 7.049], [5.993, 2.912, 7.066], [6.013, 4.289, 5.038], [3.994, 5.665, 1.043], [3.999, 7.165, 2.975], [5.995, 8.587, 3.051], [5.99, 9.899, 0.988], [3.997, 5.652, 4.895], [3.995, 7.132, 7.014], [6.078, 8.636, 7.062], [6.012, 10.001, 5.046], [0.001, 0.108, 9.071], [0.001, 1.493, 11.069], [1.981, 2.892, 11.094], [1.982, 4.296, 9.09], [0.001, 0.121, 13.07], [-0.004, 1.416, 15.153], [1.997, 2.825, 15.068], [1.981, 4.308, 13.097], [-0.0, 5.74, 9.061], [0.001, 7.14, 11.074], [1.996, 8.556, 11.085], [1.983, 9.99, 9.091], [-0.001, 5.757, 13.097], [-0.003, 7.098, 15.157], [1.919, 8.568, 15.039], [1.981, 10.003, 13.072], [3.995, 0.087, 9.063], [3.995, 1.494, 11.075], [6.011, 2.889, 11.084], [6.01, 4.297, 9.09], [3.995, 0.095, 13.088], [4.0, 1.418, 15.151], [5.995, 2.832, 15.034], [6.011, 4.309, 13.074], [3.996, 5.663, 9.134], [3.995, 7.134, 11.072], [5.996, 8.557, 11.09], [6.009, 9.99, 9.091], [3.997, 5.676, 13.015], [4.0, 7.067, 15.187], [6.073, 8.582, 15.061], [6.011, 10.005, 13.08], [0.007, 11.284, 17.173], [0.025, 1.351, 19.208], [1.989, 2.784, 19.208], [1.974, 4.142, 17.166], [7.991, 0.103, 21.298], [0.02, 1.352, 23.401], [1.997, 2.789, 23.351], [1.998, 4.15, 21.28], [0.004, 5.594, 17.126], [0.019, 6.932, 19.176], [1.996, 8.343, 19.053], [1.984, 9.853, 17.126], [0.095, 5.664, 21.285], [0.014, 6.948, 23.387], [1.998, 8.356, 23.436], [2.0, 9.784, 21.242], [3.99, 11.262, 17.148], [3.972, 1.357, 19.177], [6.003, 2.689, 19.078], [6.019, 4.14, 17.12], [3.997, 0.112, 21.281], [3.975, 1.352, 23.393], [5.994, 2.709, 23.434], [5.991, 4.145, 21.25], [3.994, 5.499, 17.26], [3.976, 6.935, 19.228], [5.996, 8.309, 19.087], [6.009, 9.851, 17.169], [3.898, 5.666, 21.319], [3.982, 6.951, 23.409], [5.994, 8.336, 23.424], [5.991, 9.784, 21.249], [0.014, 11.212, 25.394], [0.02, 1.351, 27.39], [1.997, 2.786, 27.406], [1.997, 4.149, 25.38], [7.991, 0.109, 29.504], [0.02, 1.396, 31.601], [1.998, 2.85, 31.583], [1.997, 4.141, 29.47], [0.007, 5.541, 25.392], [0.014, 6.947, 27.399], [1.998, 8.356, 27.321], [1.997, 9.808, 25.378], [0.096, 5.653, 29.502], [0.018, 6.978, 31.599], [2.002, 8.392, 31.716], [1.997, 9.788, 29.504], [3.981, 11.213, 25.39], [3.975, 1.35, 27.389], [5.994, 2.705, 27.32], [5.994, 4.159, 25.379], [3.996, 0.109, 29.507], [3.975, 1.397, 31.607], [5.994, 2.754, 31.716], [5.993, 4.134, 29.499], [3.989, 5.538, 25.399], [3.982, 6.949, 27.397], [5.994, 8.337, 27.332], [5.994, 9.808, 25.377], [3.899, 5.653, 29.491], [3.977, 6.974, 31.574], [5.989, 8.358, 31.684], [5.994, 9.788, 29.498]]}, "run_times": ["r²SCAN+rVV10 relaxation of a strained layer in VASP, 2 runs (32 atoms): 953 to 2,249 s each on 16 vCPUs (AMD EPYC).", "r²SCAN and HSE06 levels of a strained layer in VASP, 2 runs (32 atoms): 432 to 3,306 s each on 16 vCPUs (AMD EPYC, Intel Xeon).", "r²SCAN levels of a strained layer, without and with spin–orbit coupling, in VASP, 2 runs (32 atoms): 278 to 1,308 s each on 16 vCPUs (AMD EPYC, Intel Xeon).", "r²SCAN relaxation of the superlattice in VASP (128 atoms): 1,777 s on 60 vCPUs (AMD EPYC)."]}